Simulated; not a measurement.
{"formula": "V4Al23", "space_group": "P6_3/mmc", "property": "Bader charges", "method": {"name": "r²SCAN, with Bader's analysis of the density", "program": "our DFT code", "known_error": "In our tests on over 100 crystals, our DFT code's and VASP's mean charges of an element differed by 0.01 e in the median, and by about 0.3 e at most, in perchlorates, where our DFT code's match a calculation with all the electrons."}, "notes": ["Sites are numbered by element in the order of the structure's list, and are given only where an element's atoms differ by 0.05 e or more.", "A Bader charge is not an oxidation state: in a salt it's usually smaller, and in an alloy it also counts how the atoms share the space.", "Our own script averages the atoms' charges, and gives any maximum of the density on a bond between two like atoms of a non-metal or metalloid to those atoms.", "Electrons between the atoms, as in an electride, count as an atom's unless the density has a maximum there."], "structure": {"cell": {"a": 7.621, "c": 16.919}, "sites": [["V", "2a", 0, 0, 0], ["V", "6h", 0.2197, 0.4394, 0.25], ["Al", "4f", "1/3", "2/3", 0.1151], ["Al", "6h", 0.874, 0.748, 0.25], ["Al", "12k", 0.1249, 0.2498, 0.1167], ["Al", "12k", 0.2102, 0.4204, 0.5297], ["Al", "12k", 0.459, 0.918, 0.6662]], "relaxed_in": "r²SCAN", "starting_structure": "a calculated one from the Materials Project"}, "values": {"mean_charges_e": {"V": -0.37, "Al": 0.06}, "charges_of_unlike_sites_e": {"Al1": 0.25, "Al2": 0.11, "Al3": -0.15, "Al4": 0.06, "Al5": 0.2}, "mean_basin_volumes_Å3": {"V": 14.9, "Al": 15.9}}, "ground_state": {"method": "r²SCAN", "program": "our DFT code", "energy_above_hull_meV_per_atom": 21, "magnetic_order": "none"}, "run_times": {"this_property": ["Our DFT code, r²SCAN single point with Bader charges (54 atoms, 147 k-points): 2.1 min on 16 vCPUs (AMD EPYC)."]}}